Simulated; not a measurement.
{"formula": "GdZnAsO", "space_group": "P4/nmm", "property": "surface energy and band edges", "of": {"face": "(0 0 1)", "termination": "half a plane of Zn, with As at 1.59 Å beneath it as cut"}, "method": {"name": "r²SCAN on a slab, with HSE06 for the band edges that are marked so", "program": "dft"}, "notes": ["The cut leaves half of one plane on each side, and a face that ends in a whole plane can have very different values.", "The cut breaks 25.4 Zn–As (2.54 Å) bonds per nm², besides 12.7 Zn–Zn (2.80 Å) contacts, for the two new faces together.", "The slab is bare and stoichiometric. A learned potential (PET-OMat, with Tb for Gd) chose its cut and starting positions, from which r²SCAN relaxed it, with its middle held.", "The remaining notes are on the crystal's structure and ground state.", "The gap in r²SCAN is typically 20 to 30% too narrow, by our tests.", "r²SCAN can choose the wrong magnetic order, or give one to a crystal that really has none."], "caution": "Some of these results are doubtful; see the notes after them.", "values": {"surface_energy_J_per_m2": null, "ionisation_energy_eV": null, "electron_affinity_eV": null}, "structure": {"origin_choice": 2, "cell": {"a": 3.967, "c": 8.923}, "sites": [["Gd", "2c", 0.25, 0.25, 0.3738], ["Zn", "2a", 0.75, 0.25, 0], ["As", "2c", 0.25, 0.25, 0.822], ["O", "2b", 0.75, 0.25, 0.5]], "relaxed_in": "r²SCAN", "starting_structure": "a calculated one from the Materials Project", "slab": {"atoms": 48, "thickness_A": 26.8, "surface_cell": {"a": 5.61, "b": 5.61, "gamma": 90.0}}}, "ground_state": {"method": "r²SCAN", "program": "dft", "energy_above_hull_meV_per_atom": 0, "magnetic_order": "antiferromagnetic"}, "notes_on_the_results": {"notes": ["The slab, or the cell that it's set against, may not have kept the crystal's state of spins and orbitals, since the slab has under a quarter of that cell's gap. So its figures are unreliable, and none is given as a value."], "on_the_method": {"known_error": "None applies, since it gives no value."}}, "run_times": {"this_property": ["The learned potential PET-OMat, first guess at the structure, which DFT may not use (8 atoms): 10 s on 4 vCPUs (AMD EPYC).", "The learned potential PET-OMat, screening and relaxations of candidate slabs, 3 runs (at most 96 atoms): from 36 s (1 face) to 4.0 min (12 faces) on 16 vCPUs (AMD EPYC), summing to 5.6 min.", "r²SCAN relaxation in a fixed cell, 9 runs (spin-polarised, cell with vacuum): from 32 s (32 atoms, 9 k-points, 6 steps) to 2.4 min (48 atoms, 49 k-points, 3 steps) on 16 vCPUs, summing to 11 min.", "r²SCAN single point, 13 runs (spin-polarised): from 23 s (8 atoms, 1,568 k-points) to 4.1 min (48 atoms, 100 k-points, cell with vacuum) on 16 vCPUs (AMD EPYC), summing to 13 min.", "r²SCAN single point, 7 runs (spin-polarised): from 15 s (8 atoms, 108 k-points) to 95 s (24 atoms, 36 k-points, cell with vacuum) on 4 vCPUs (AMD EPYC), summing to 5.3 min.", "r²SCAN single point with band energies, 4 runs (spin-polarised, cell with vacuum): from 2.1 min (40 atoms, 18 k-points, bands at 21 k-points) to 4.8 min (48 atoms, 100 k-points, bands at 28 k-points) on 16 vCPUs (AMD EPYC), summing to 13 min.", "r²SCAN single point with band energies (8 atoms, 64 k-points, bands at 1 k-point, spin-polarised): 12 s on 4 vCPUs (AMD EPYC).", "HSE06 single point with band energies (8 atoms, 64 k-points, bands at 1 k-point, spin-polarised): 40 s on 16 vCPUs (AMD EPYC).", "PBEsol+U single point (8 atoms, 16 k-points, spin-polarised): 7 s on 4 vCPUs (AMD EPYC).", "HSE06 single point (8 atoms, 64 k-points, spin-polarised): 49 s on 16 vCPUs (AMD EPYC).", "HSE06 single point, 4 runs (spin-polarised, cell with vacuum): from 2.3 min (24 atoms, 8 k-points) to 7.6 min (32 atoms, 16 k-points) on 16 vCPUs (AMD EPYC), summing to 17 min.", "Together these used 17 vCPU-hours.", "These runs were for 5 cuts of its faces together."]}}